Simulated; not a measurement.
{"formula": "La2MgSnO6", "space_group": "P2_1/c", "property": "Seebeck coefficient against doping and temperature", "of": {"carriers": "holes"}, "method": {"name": "Boltzmann equation at a constant relaxation time, on r²SCAN's bands with spin–orbit coupling", "program": "The DFT code and BoltzTraP2 26.3.1", "known_error": "In our only tests with gaps over 1 eV in r²SCAN, on three oxides and TiCoSb, whose gaps reach 2.2 eV, it fell short of all 14 measured coefficients, typically by a third. Our checks add no k-points between the lines that a note describes, so a value can occasionally be off by several times what they show, above all where many bands cross near an edge, as in a supercell."}, "notes": ["Each mass is that of one parabolic band with as many holes and the same conductivity or Seebeck coefficient.", "The values without an axis are for grains of all orientations side by side. In so low a symmetry the axes are the conductivity's principal ones, which are found anew at each doping and temperature.", "While one sign of carrier conducts, the coefficient depends on how the relaxation time changes with energy, and not on its length. The second set of values has scattering in proportion to the density of states, which in doped crystals missed measurements by more, nearly always falling short, and sometimes had the wrong sign.", "Doping only moves the Fermi level in the static crystal's bands, which is crude at 10²¹ per cm³. Phonon drag and polarons are left out, and whether the crystal can be so doped or so heated isn't calculated.", "The remaining notes are on the crystal's structure and ground state.", "The gap in r²SCAN is typically 20 to 30% too narrow, by our tests."], "caution": "Some of these results are doubtful; see the notes after them.", "structure": {"cell": {"a": 5.64, "b": 5.732, "c": 9.804, "beta": 124.98}, "sites": [["La", "4e", 0.2389, 0.0412, 0.7496], ["Mg", "2a", 0, 0, 0], ["Sn", "2d", 0.5, 0, 0.5], ["O", "4e", 0.1613, 0.2066, 0.4519], ["O", "4e", 0.245, 0.7097, 0.4507], ["O", "4e", 0.3426, 0.0268, 0.2516]], "relaxed_in": "r²SCAN", "starting_structure": "a calculated one from the Materials Project"}, "values": {"net_doping_per_cm3": [1e+18, 1e+19, 1e+20, 1e+21], "seebeck_coefficient_microvolt_per_K": {"300 K": [567, 371, 196, 117], "600 K": [748, 550, 357, 194], "900 K": [831, 633, 436, 249]}, "seebeck_coefficient_with_scattering_by_density_of_states_microvolt_per_K": {"300 K": [491, 294, 109, -33], "600 K": [623, 425, 230, 54], "900 K": [707, 509, 311, 123]}, "seebeck_coefficient_by_axis_microvolt_per_K": {"best conducting": {"300 K": [564, 368, 191, 106], "600 K": [737, 539, 346, 184], "900 K": [820, 622, 425, 239]}, "second": {"300 K": [555, 359, 182, 140], "600 K": [758, 560, 371, 211], "900 K": [844, 645, 448, 258]}, "third": {"300 K": [592, 396, 223, 104], "600 K": [751, 553, 356, 188], "900 K": [830, 631, 435, 250]}}, "conductivity_over_relaxation_time_1e18_per_ohm_m_s": {"300 K": [0.015, 0.14, 1.3, 7.3], "600 K": [0.0067, 0.066, 0.64, 5.0], "900 K": [0.0041, 0.041, 0.41, 3.7]}, "conductivity_over_relaxation_time_by_axis_1e18_per_ohm_m_s": {"best conducting": {"300 K": [0.018, 0.18, 1.6, 8.5], "600 K": [0.0078, 0.078, 0.75, 5.7], "900 K": [0.0046, 0.046, 0.45, 4.0]}, "second": {"300 K": [0.015, 0.15, 1.3, 7.4], "600 K": [0.0065, 0.064, 0.63, 5.3], "900 K": [0.0043, 0.043, 0.42, 3.9]}, "third": {"300 K": [0.01, 0.1, 0.96, 5.9], "600 K": [0.0057, 0.057, 0.55, 4.1], "900 K": [0.0035, 0.035, 0.34, 3.0]}}, "fermi_level_below_the_valence_band_top_eV": {"300 K": [-0.1, -0.04, 0.02, 0.12], "600 K": [-0.31, -0.19, -0.07, 0.06], "900 K": [-0.55, -0.37, -0.19, -0.01]}, "conductivity_mass_in_electron_masses": {"300 K": [1.9, 2.0, 2.2, 3.9], "600 K": [4.2, 4.2, 4.4, 5.6], "900 K": [6.8, 6.8, 6.9, 7.7]}, "seebeck_mass_in_electron_masses": {"300 K": [1.8, 1.8, 2.0, 4.3], "600 K": [3.6, 3.6, 3.7, 4.6], "900 K": [4.6, 4.6, 4.6, 4.8]}, "highest_power_factor_over_relaxation_time_1e10_W_per_m_K2_s": {"300 K": 9.9, "600 K": 19, "900 K": 23}, "doping_at_that_power_factor_per_cm3": {"300 K": 1e+21, "600 K": 1e+21, "900 K": 1e+21}, "seebeck_coefficient_at_that_power_factor_microvolt_per_K": {"300 K": 117, "600 K": 194, "900 K": 249}, "gap_of_these_bands_eV": 4.81}, "ground_state": {"method": "r²SCAN", "program": "dft", "energy_above_hull_meV_per_atom": 0, "magnetic_order": "none"}, "notes_on_the_results": {"notes": ["The bands have a gap of 4.81 eV, against a gap of 4.81 eV without spin–orbit coupling. r²SCAN puts empty f bands too low and filled ones too high, so these results would be unreliable if the narrow f bands of La lay near a band edge, which this calculation doesn't tell.", "Within 0.3 eV of their top, the valence bands have maxima at the zone-boundary point k = (0.5, 0, 0) (one valley), at the zone-boundary point k = (0.5, 0.5, −0.5) (one valley, shared by 2 bands, 0.12 eV lower), at the zone-boundary point k = (0, 0.5, 0) (one valley, 0.17 eV lower), at the zone-boundary point k = (0.5, 0, −0.5) (one valley, 0.18 eV lower) and further off at other points. Here k is in the reciprocal axes of the conventional cell. Valleys with a barrier of under 15 meV between them count as one. Where two bands cross, the interpolation can make the crossing look like a valley.", "The sums count the calculated bands' states within 1.2 eV of the band edges, with BoltzTraP2's limit on the Fermi function's argument (fd._FD_XMAX) set to 60. For the second set, our script finds the mean squared velocity at each energy in bins of 0.005 meV, on up to eight randomly shifted k-meshes.", "BoltzTraP2 interpolated the bands from 509 k-points that symmetry leaves distinct, and misses further points near the edges by about 1 meV. The crystal's lattice planes lie up to 8.0 Å apart, so each k-point near a band edge was put on a line of 12 across the zone, at right angles to those planes. As a check, the sums were repeated with lines of half as many, and with a Fourier series that is smoother from one line to the next, each time with other random shifts. That changes the given tables of Seebeck coefficients and conductivities by 5% or less, with a coefficient's size taken as at least 86 μV/K and at most 500.", "The highest power factor is sought among the dopings of 10¹⁷ to 10²¹ per cm³ that give the coefficient the carriers' own sign, and leave the Fermi level within 0.5 eV of the gap. At 300, 600 and 900 K it is still rising at one of those limits.", "The remaining notes are on the crystal's structure and ground state.", "Learned potentials relaxed some other structures of this formula and put them higher, and DFT didn't calculate them, so one may still be lower."]}, "run_times": {"this_property": ["r²SCAN+SOC single point with band energies, 3 runs (20 atoms, 36 k-points): from 20 s (bands at 48 k-points) to 46 s (bands at 102 k-points) on 16 vCPUs (AMD EPYC), summing to 91 s.", "r²SCAN+SOC single point with band energies, 2 runs (20 atoms, 36 k-points, bands at 185 k-points): 71 s to 4.4 min each on 16 vCPUs (Intel Xeon).", "BoltzTraP2, band interpolation and Boltzmann transport, 3 runs (20 atoms, 37 bands): from 57 s (320 irreducible k-points) to 62 s (509 irreducible k-points) on 4 vCPUs (AMD EPYC), summing to 2.9 min.", "BoltzTraP2, band interpolation and search for valleys (20 atoms, 37 bands, 145 irreducible k-points): 3 s on 4 vCPUs (AMD EPYC).", "Together these used 2.1 vCPU-hours."]}}